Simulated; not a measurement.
{"formula": "InSbSe3", "space_group": "Pnma", "property": "core-level binding energy in X-ray photoemission", "of": {"line": "Sb 3d5/2"}, "method": {"name": "HSE06 without the valence electrons' spin–orbit coupling, with a core electron taken out of one atom in a supercell of 60 atoms, and the valence electrons relaxed (ΔSCF)", "program": "dft", "known_error": "In our tests without moments, this calculation in HSE06 put 15 measured lines of elements past Ti too low by 0.4 to 2.8 eV, so only differences between one element's crystals should be set against measurements."}, "notes": ["The hole leaves the supercell charged. The DFT code adds 0.16 eV for its periodic images, with the electrons' permittivity of 9.6 to 12.1 that it gives in r²SCAN.", "Counted from the valence band's top, an energy tells as much of that top as of the atom's charge, and a spectrum that is counted from the Fermi level would lie higher.", "The energies are the calculation's own, with no measured line to set their scale. In the supercell, the DFT code's search for a lower state of the electrons was off. Satellites, vibrations and surfaces are left out.", "The remaining notes are on the crystal's structure and ground state.", "The gap in r²SCAN+rVV10 is typically 20 to 30% too narrow, by our tests."], "values": {"binding_energy_from_the_valence_band_top_eV": 525.69, "counted_from": "the valence band's top"}, "structure": {"cell": {"a": 9.744, "b": 4, "c": 13.904}, "sites": [["In", "4c", 0.1481, 0.25, 0.0454], ["Sb", "4c", 0.0288, 0.25, 0.6429], ["Se", "4c", 0.0048, 0.25, 0.8811], ["Se", "4c", 0.161, 0.25, 0.4771], ["Se", "4c", 0.3065, 0.25, 0.2069]], "relaxed_in": "r²SCAN+rVV10", "starting_structure": "a calculated one from the Materials Project"}, "ground_state": {"method": "r²SCAN+rVV10", "program": "dft", "energy_above_hull_meV_per_atom": 0, "magnetic_order": "none"}, "notes_on_the_results": {"notes": ["The same calculation in plain r²SCAN gives 528.40 eV. Part of that difference is the core's own, and alike in all of the element's crystals."]}, "run_times": {"this_property": ["HSE06 single point (20 atoms, 24 k-points): 35 s on 16 vCPUs (AMD EPYC).", "r²SCAN DFPT permittivity and Born charges with their ground state (20 atoms, 63 k-points, further k-points of its own for the field's response): 3.2 min on 16 vCPUs (Intel Xeon).", "pydefect, image-charge correction: 2 s on 4 vCPUs (AMD EPYC).", "HSE06 ΔSCF core-level binding energy from a ground state and a spin-polarised core-hole run (60 atoms, 8 k-points): 96 min on 32 vCPUs (Intel Xeon).", "r²SCAN+rVV10 single point (20 atoms, 24 k-points): 19 s on 4 vCPUs (Intel Xeon).", "r²SCAN single point (20 atoms, 24 k-points): 26 s on 4 vCPUs (Intel Xeon).", "r²SCAN ΔSCF core-level binding energy from a ground state and a spin-polarised core-hole run (60 atoms, 8 k-points): 2.8 min on 16 vCPUs (AMD EPYC).", "Together these used 53 vCPU-hours."]}}